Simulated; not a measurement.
{"formula": "Au3Zn2Al2", "space_group": "C2/m", "property": "plasma frequency and Fermi velocity", "method": {"name": "r²SCAN", "program": "The DFT code and BoltzTraP2 26.3.1", "known_error": "In our tests on 28 metals, its plasma frequencies missed the measured ones by 13% in the median and were mostly too high, most of all in the magnets Fe and FeSn, at 1.7 and 2.6 times the measured."}, "notes": ["BoltzTraP2 interpolated the bands from 518 irreducible k-points. The sums over the Fermi surface are at 300 K, without spin–orbit coupling. The plasma frequency is Drude's, unscreened. All electrons are taken to have one mean free path λ, which isn't calculated. Correlations that make electrons heavier are left out."], "values": {"plasma_frequency_eV": 7.15, "rms_fermi_velocity_1e5_m_per_s": 10.7, "resistivity_times_mean_free_path_1e-16_ohm_m2": 10.8, "lowest_plasma_frequency_eV": 6.48, "highest_plasma_frequency_eV": 8.0, "resistivity_times_mean_free_path_along_best_axis_1e-16_ohm_m2": 8.94, "resistivity_times_mean_free_path_along_worst_axis_1e-16_ohm_m2": 12.6}, "structure": {"cell": {"a": 7.953, "b": 4.141, "c": 7.937, "beta": 115.02}, "sites": [["Au", "2a", 0, 0, 0], ["Au", "4i", 0.262, 0, 0.724], ["Zn", "4i", 0.3664, 0, 0.1343], ["Al", "4i", 0.0976, 0, 0.3751]], "relaxed_in": "r²SCAN", "starting_structure": "a calculated one from the Alexandria database"}, "ground_state": {"method": "r²SCAN", "program": "dft", "energy_above_hull_meV_per_atom": 34, "magnetic_order": "none"}, "notes_on_the_results": {"notes": ["The plasma frequency is 8.00 eV at 6° from a, 6.89 along b and 6.48 at 6° from the normal to the ab plane, with a root mean square of 7.15. On their own k-mesh, these sums have 0.29 states per eV and atom at the Fermi level.", "The resistivity times λ is 8.94 × 10⁻¹⁶ Ω m² at 9° from a, 11.4 along b and 12.6 at 9° from the normal to the ab plane, with a harmonic mean of 10.8."]}, "run_times": {"this_property": ["r²SCAN single point with band energies, 3 runs (7 atoms, 400 k-points): from 9 s (bands at 181 k-points) to 10 s (bands at 320 k-points) on 16 vCPUs (AMD EPYC), summing to 28 s.", "BoltzTraP2, band interpolation and Boltzmann transport, 2 runs (7 atoms, 5 bands): 9 s (518 irreducible k-points) and 11 s (181 irreducible k-points) on 4 vCPUs (AMD EPYC).", "Together these used 8.8 vCPU-minutes."]}}